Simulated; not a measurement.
{"formula": "Na2MgSnSe4", "space_group": "C2", "property": "relaxed structure and formation energy", "method": {"name": "r²SCAN+rVV10", "program": "dft"}, "notes": ["The values with spin–orbit coupling rest on a further run, with no atom moved. All the others leave it out.", "The hull is built from a list of measured and predicted phases of these elements, in the same method. Most of those were relaxed by a learned potential and then loosely by DFT, which in a few left the potential's cell as it was.", "A label such as Na1 counts that element's sites, in the structure's order.", "The formation energy is relative to bcc Na, hcp Mg, grey Sn and trigonal Se.", "The gap in r²SCAN+rVV10 is typically 20 to 30% too narrow, by our tests."], "caution": "Some of these results are doubtful; see the notes after them.", "structure": {"cell": {"a": 8.811, "b": 8.779, "c": 6.945, "beta": 129.49}, "sites": [["Na", "2a", 0, 0, 0], ["Na", "2b", 0, 0.221, 0.5], ["Mg", "2a", 0, 0.4432, 0], ["Sn", "2b", 0, 0.6682, 0.5], ["Se", "4c", 0.2174, 0.501, 0.468], ["Se", "4c", 0.2267, 0.7781, 0.9395]], "relaxed_in": "r²SCAN+rVV10", "before_relaxation": {"source": "a calculated one, made by putting other elements into a structure from the Materials Project or the Crystallography Open Database and relaxing it with the learned potential PET-OMat", "space_group": "C2", "cell": {"a": 9.374, "b": 10.84, "c": 6.73, "beta": 133.88}, "sites": [["Na", "2a", 0, 0, 0], ["Na", "2b", 0, 0.2483, 0.5], ["Mg", "2a", 0, 0.4927, 0], ["Sn", "2b", 0, 0.7417, 0.5], ["Se", "4c", 0.2086, 0.6098, 0.4641], ["Se", "4c", 0.2386, 0.8686, 0.946]]}}, "values": {"formation_energy_eV_per_atom": -1.056, "energy_above_hull_meV_per_atom": 35, "cohesive_energy_eV_per_atom": 3.35, "band_gap_eV": 1.89, "gap_is_direct": true, "least_direct_gap_eV": 1.89, "density_g_per_cm3": 4.04, "volume_Å3_per_atom": 25.91, "magnetic_order": "none", "formation_energy_with_spin_orbit_eV_per_atom": -1.054, "band_gap_with_spin_orbit_eV": 1.81, "least_direct_gap_with_spin_orbit_eV": 1.81, "dimensions_of_bonding": 3, "is_polar": true, "nearest_neighbours_Å": {"Sn–Se": 2.53, "Mg–Se": 2.56, "Na–Se": 2.85}, "neighbours": {"Na1": "6 Se (2 at 2.85, 2 at 3.00 and 2 at 3.26 Å) [NaSe₆ octahedron, uneven bonds, angles 82 to 99°]", "Na2": "6 Se (4 at 3.05 and 2 at 3.21 Å) [NaSe₆ octahedron, angles 79 to 101°]", "Mg": "4 Se (2 at 2.56 and 2 at 2.61 Å) [MgSe₄, with angles of 92, 101, 112 and 157°]", "Sn": "4 Se (2 at 2.53 and 2 at 2.55 Å) [SnSe₄, with angles of 100, 105, 109 and 135°]", "Se1": "1 Sn at 2.53 Å, 1 Mg at 2.56 Å and 3 Na (1 at 2.85, 1 at 3.05 and 1 at 3.21 Å)", "Se2": "1 Sn at 2.55 Å, 1 Mg at 2.61 Å and 3 Na (1 at 3.00, 1 at 3.05 and 1 at 3.26 Å)"}, "shortest_distances_of_other_pairs_Å": {"Na–Sn": 3.77, "Na–Mg": 3.89, "Na–Na": 3.98, "Mg–Sn": 4.0}, "lowest_mixture_of_other_formulas": [{"formula": "Na2SnSe3", "space_group": "C2/c", "share_of_atoms": 0.75, "formation_energy_eV_per_atom": -0.949, "structure_is_by_analogy": true}, {"formula": "MgSe", "space_group": "Fm-3m", "share_of_atoms": 0.25, "formation_energy_eV_per_atom": -1.473, "structure_is_from": "the Materials Project"}], "energy_above_that_mixture_meV_per_atom": 24}, "notes_on_the_results": {"notes": ["DFT reaches this structure both by itself and after a learned potential has taken the relaxation's first steps. No distortion of lower symmetry was looked for, except any that an order of spins or orbitals brings, so the crystal may be unstable against one.", "The crystal's relaxation moved far from the starting structure.", "Through its 6 Se, Na1 shares edges with 4 Na, 1 Mg and 2 Sn, and corners with 4 Na (Na–Se–Na 166°), 4 Mg and 2 Sn. Through its 6 Se, Na2 shares edges with 4 Na, 2 Mg and 1 Sn, and corners with 4 Na (Na–Se–Na 168°), 2 Mg and 4 Sn. Through its 4 Se, Mg shares edges with 3 Na, and corners with 6 Na and 4 Sn. Through its 4 Se, Sn shares edges with 3 Na, and corners with 6 Na and 4 Mg.", "The crystal lies 35 meV per atom above another structure of this formula, one from our own calculations in space group P2/c. That structure has a formation energy of −1.090 eV per atom and 23.1 Å³ per atom, and is listed with 16 atoms in its primitive cell. On its own mesh of k-points, that structure's gap is 1.2 eV in r²SCAN+rVV10.", "No moments survive from a start with parallel spins.", "The band gap is direct, at Γ."], "on_the_method": {"known_error": "On compounds with a large volume per atom in our tests, it missed measured formation enthalpies by 0.06 eV per atom and volumes by 1.7% on average. Its competing phases and elements may have used any of our builds. Put on one zero, their energies agreed within 0.13 meV per atom in nine of ten, but about one magnetic run in fifty ended in another state."}}, "run_times": {"relaxation_and_ground_state": ["The learned potential PET-MAD, first guess at the structure, which DFT may not use (8 atoms): 14 s on 4 vCPUs (Intel Xeon).", "r²SCAN+rVV10 single point, 2 runs (8 atoms, 48 k-points, spin-polarised): 7 to 8 s each on 16 vCPUs (Intel Xeon).", "r²SCAN+rVV10 single point (8 atoms, 200 k-points): 3 s on one H100 GPU.", "r²SCAN+rVV10 single point (8 atoms, 32 k-points): 5 s on 4 vCPUs (AMD EPYC 9R45).", "r²SCAN+rVV10 relaxation, 4 runs (8 atoms): from 7 s (48 k-points, 2 steps) to 36 s (48 k-points, 11 steps) on 4 vCPUs, summing to 77 s.", "r²SCAN+rVV10 single point with band energies, 2 runs (8 atoms, 48 k-points): 7 s (bands at 5 k-points) and 19 s (bands at 106 k-points) on 4 vCPUs (Intel Xeon).", "r²SCAN+rVV10+SOC single point with band energies (8 atoms, 32 k-points, bands at 11 k-points): 27 s on 4 vCPUs (Intel Xeon 6975P-C).", "Together these used 14 vCPU-minutes and 3 s of an H100."]}}